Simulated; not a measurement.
{"formula": "Ba4CaIr3O12", "space_group": "C2/m", "property": "band gap", "method": {"name": "HSE06, without phonons or spin–orbit coupling", "program": "dft", "known_error": "In our one test on a magnet of a 4d or 5d metal HSE06's gap was about 2 eV wider than the measured one, and in 44 magnetic insulators of 3d metals it missed by 0.7 eV on average."}, "notes": ["Whether the gap is direct is judged in the zone of the magnetic cell, which is twice as large as the crystal's primitive cell and folds its bands.", "HSE06 with spin–orbit coupling isn't set up here for magnets.", "Spin–orbit coupling, which is left out, may change this gap.", "An atomic sphere holds only a third to three quarters of a 4d or 5d ion's spin.", "The remaining notes are on the crystal's structure and ground state.", "Without a U, r²SCAN can turn an insulating oxide or halide with moments into a metal.", "The magnetic orders were compared without spin–orbit coupling, which is strong on Ir, and can change which is lowest.", "r²SCAN can give a metal moments that are too large, or that the real one lacks, and can choose the wrong order."], "caution": "Some of these results are doubtful; see the notes after them.", "values": {"band_gap_eV": 0.17, "gap_type": "indirect", "least_direct_gap_eV": 0.57, "band_gap_with_spin_orbit_eV": null, "sizes_of_the_largest_moments_within_atomic_spheres_μB": {"Ir": 0.9, "O": 0.17}}, "structure": {"cell": {"a": 10.231, "b": 5.866, "c": 10.557, "beta": 111.73}, "sites": [["Ba", "4i", 0.1289, 0, 0.3817], ["Ba", "4i", 0.2827, 0, 0.8655], ["Ca", "2a", 0, 0, 0], ["Ir", "2d", 0, 0.5, 0.5], ["Ir", "4i", 0.4252, 0, 0.2412], ["O", "4i", 0.2351, 0, 0.1123], ["O", "4i", 0.3761, 0, 0.6113], ["O", "8j", 0.0228, 0.2665, 0.8573], ["O", "8j", 0.1192, 0.2683, 0.6364]], "relaxed_in": "r²SCAN", "starting_structure": "a guess, made by putting other elements into another crystal's structure, and relaxing or resizing it with learned potentials"}, "ground_state": {"method": "r²SCAN", "program": "dft", "energy_above_hull_meV_per_atom": 2, "band_gap_eV": 0.0, "band_gap_with_spin_orbit_eV": 0.0, "magnetic_order": "antiferromagnetic"}, "notes_on_the_results": {"notes": ["HSE06's run for the gap ends with other moments than the ground state's: the net moment per formula unit goes from 0.00 to 1.00 μB.", "HSE06 can hold up moments and open a false gap in a compound of a 4d or 5d metal that is really a metal, as many ruthenates and molybdates are."]}, "run_times": {"this_property": ["HSE06 single point with band energies, 3 runs (40 atoms, 30 k-points, spin-polarised): from 3.8 min (bands at 5 k-points) to 6.2 min (bands at 11 k-points) on 32 vCPUs (AMD EPYC), summing to 14 min.", "PBEsol+U single point, 6 runs (40 atoms, 9 k-points, spin-polarised): 20 to 44 s each on 4 vCPUs (AMD EPYC), summing to 3.1 min.", "PBEsol+U search for the lowest filling of the orbitals (40 atoms, 9 k-points, spin-polarised, light settings): 8.8 min on 4 vCPUs (AMD EPYC).", "Together these used 8.2 vCPU-hours."]}}